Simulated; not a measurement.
{"formula": "Ca2ZrSnO6", "space_group": "R3", "property": "electric field gradients and quadrupole couplings", "method": {"name": "r²SCAN", "program": "dft", "known_error": "In our tests on 74 crystals, 83 quadrupole couplings of various elements lay typically 10% from the measured ones, and within 25% four times in five, though small ones can be far off."}, "notes": ["The gradients are for atoms at rest. Vzz is the tensor's principal value of largest size. A coupling is the size of eQVzz/h, for the isotope's tabulated quadrupole moment Q (Stone, IAEA, INDC(NDS)-0833, 2021). A site's number counts its element's sites in the structure's order.", "Spin–orbit coupling is left out, which can move the gradients at and beside Sn. In our tests it moved some heavy elements' by next to nothing, and Bi's in Bi₂Se₃ by over half.", "The remaining notes are on the crystal's structure and ground state.", "The gap in r²SCAN is typically 20 to 30% too narrow, by our tests."], "structure": {"cell": {"a": 5.631, "c": 14.148}, "sites": [["Ca", "3a", 0, 0, 0], ["Ca", "3a", 0, 0, 0.4991], ["Zr", "3a", 0, 0, 0.2274], ["Sn", "3a", 0, 0, 0.7259], ["O", "9b", 0.0771, 0.344, 0.799], ["O", "9b", 0.0805, 0.732, 0.3002]], "relaxed_in": "r²SCAN", "starting_structure": "a calculated one from the Alexandria database"}, "values": {"sites": {"Ca1": {"Vzz_1e21_V_per_m2": 3.11, "asymmetry": 0.0, "isotope": "43Ca", "quadrupole_coupling_size_MHz": 3.07, "highest_NQR_line_MHz": 0.658}, "Ca2": {"Vzz_1e21_V_per_m2": 3.24, "asymmetry": 0.0, "isotope": "43Ca", "quadrupole_coupling_size_MHz": 3.2, "highest_NQR_line_MHz": 0.686}, "Zr": {"Vzz_1e21_V_per_m2": 2.07, "asymmetry": 0.0, "isotope": "91Zr", "quadrupole_coupling_size_MHz": 8.83, "highest_NQR_line_MHz": 2.65}, "Sn": {"Vzz_1e21_V_per_m2": 1.65, "asymmetry": 0.0}, "O1": {"Vzz_1e21_V_per_m2": 5.85, "asymmetry": 0.17, "Vzz_axis": "towards a neighbouring Sn", "isotope": "17O", "quadrupole_coupling_size_MHz": 3.62, "highest_NQR_line_MHz": 1.08}, "O2": {"Vzz_1e21_V_per_m2": 4.21, "asymmetry": 0.35, "Vzz_axis": "towards a neighbouring Sn", "isotope": "17O", "quadrupole_coupling_size_MHz": 2.61, "highest_NQR_line_MHz": 0.764}}}, "ground_state": {"method": "r²SCAN", "program": "dft", "energy_above_hull_meV_per_atom": 21, "magnetic_order": "none"}, "notes_on_the_results": {"notes": ["By Löwdin's projections, O1's p orbital along the axis of Vzz holds 1.58 electrons, and the two across it 1.75 each on average; O2's p orbital along the axis of Vzz holds 1.60 electrons, and the two across it 1.73 each on average. These counts move charge from anions to cations, so they compare only between sites with like neighbours, and to about 0.03 electron. In our tests an imbalance of under 0.2 electron followed the gradient poorly.", "The remaining notes are on the crystal's structure and ground state.", "The crystal lies 21 meV per atom above another structure of this formula, one from our own calculations in space group P2_1/c."]}, "run_times": {"this_property": ["r²SCAN single point with electric field gradients (10 atoms, 7×7×7 k-mesh): 13 s on 4 vCPUs (AMD EPYC).", "r²SCAN single point (10 atoms, 7×7×7 k-mesh): 19 s on 4 vCPUs (AMD EPYC).", "Together these used 2.1 vCPU-minutes."]}}